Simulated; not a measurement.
{"material": "Pm-3m LaMg(111) on P6₃/mmc V₂AlC(0001)", "family": "joints between two conductors", "design": {"substrate": "V2AlC", "film": "LaMg", "fit": 1}, "method": "One abrupt interface between two stoichiometric slabs in vacuum, at 0 K, with the film strained to the substrate. Indices are on the axes of each space group's standard setting. Each crystal was relaxed beforehand in r²SCAN+rVV10 in VASP. The learned potential PET-MAD ranked its faces and endings, and with D3 chose the arrangement, and but for magnetic metals and some other magnets set the film's thinning and inner displacements and each slab's far face, which DFT holds as they are. r²SCAN+rVV10 in our DFT code (PAW, 480 eV, dipole correction) relaxed up to 6 Å on each side of the interface, and the same atoms of each slab alone, for up to three pairs of endings. The values are those of the pair with the highest work of separation less the cost of its two cuts, which is the potential's less what the bare slabs gain in DFT.", "check_against_measurements": {"summary": "The works were compared with published values for 30 pairs. The 6 pairs of solid elements, whose values rest on estimated surface energies, were 0.27 J/m² off (root mean square), but the 24 of a metal on a carbide, nitride or boride, mostly measured as liquid drops and then raised by 28% (the median by which the solid metals' calculated surface energies exceed their liquids' measured surface tensions), were 1.3 J/m² too high on average, and their differences hardly beat predicting none (1.15 against 1.26 J/m²). The work functions of 41 faces, nearly all of elements, were 0.31 eV off, and 0.11 eV too low on average. Works between other compounds, and the distance, are unchecked. About a fifth of the library was added after this comparison: most of its magnets, ordered alloys and semimetals, every crystal of over 24 atoms, and those with Pr, Nd or a noble gas.", "properties": {"work of separation": {"bar": "missed, with an error in a change of 1.18 J/m², against a bar of 0.45 and 1.44 for predicting no change", "least_change_taken_as_resolved": "1.45 J/m²"}, "contact potential": {"bar": "missed, with an error in a change of 0.41 eV, against a bar of 0.30 and 0.82 for predicting no change", "least_change_taken_as_resolved": "0.45 eV"}}}, "warnings": ["Nothing tests how far the two crystals would react in time, or whether this interface could be grown. Other faces, endings or oxygen contents can give very different values."], "substrate": {"formula": "V2AlC", "space_group": "P6_3/mmc", "lattice_lengths_A": [2.88, 2.88, 13.097], "face": "(0001)", "cells_in_the_ending": 1, "outer_planes_before_relaxing": "V, C at 1.1 Å, V at 2.3 Å", "on_the_relaxed_bare_face": "each element's outermost atom lies at a depth of 0.0 Å for V, 1.0 Å for C and 4.4 Å for Al", "bare_work_function_eV": 4.91}, "film": {"formula": "LaMg", "space_group": "Pm-3m", "lattice_lengths_A": [3.963, 3.963, 3.963], "face": "(111)", "cells_in_the_ending": 1, "outer_planes_before_relaxing": "La, Mg at 1.1 Å, La at 2.3 Å", "on_the_relaxed_bare_face": "each element's outermost atom lies at a depth of 0.0 Å for La and 0.9 Å for Mg", "note": "The lattice lengths are the unstrained crystal's, and the bare levels the strained film's.", "bare_work_function_eV": 2.59}, "fit": "1 cell of LaMg(111) on 4 of V₂AlC(0001), with [01-1] along [11-20], in 28.7 Å² and 44 atoms; the film is strained by +2.8% and +2.8% in the plane and −0.9% along its normal", "values": {"work_of_separation_J_per_m2": 2.8, "shortest_distance_across_A": 2.32, "contact_potential_eV": -2.32}, "standard_errors": {"work_of_separation_J_per_m2": 0.01, "contact_potential_eV": 0.35, "shortest_distance_across_A": 0.2}, "definitions": {"work_of_separation_J_per_m2": "The energy to part the interface into two relaxed slabs, with the film still strained.", "shortest_distance_across_A": "The shortest distance between an atom of the substrate and one of the film.", "contact_potential_eV": "The film's work function less the substrate's, on the bare faces that join.", "standard_errors": "Rough allowances for tied endings, a field in a slab, charge in r²SCAN's bands or a semimetal's gap on the k-mesh. They aren't statistical, and leave out the method's own error."}, "search": ["the learned potential PET-MAD, with D3's dispersion, relaxed 64 placings of 4 pairs of endings, and has a work of separation of 3.18 J/m² for this one", "V₂AlC ends, before relaxing and in one cell of its face, in V, C at 1.1 Å, V at 2.3 Å", "LaMg ends, before relaxing and in one cell of its face, in La, Mg at 1.1 Å, La at 2.3 Å"], "other_endings": ["in the same DFT with LaMg ending in Mg, La at 1.1 Å, Mg at 2.3 Å, which ranks 0.03 J/m² behind: contact potential −1.61 eV and work of separation 2.78 J/m², with a bare work function of 3.30 eV for LaMg and Mg–V nearest across (its joined cell's furthest atom, of Mg, moved 1.50 Å; less sure, for a rearranged joined cell)", "in the same DFT with V₂AlC ending in Al, V at 2.1 Å and LaMg ending in Mg, La at 1.1 Å, Mg at 2.3 Å, which ranks 0.88 J/m² behind: contact potential −0.95 eV and work of separation 1.96 J/m², with a bare work function of 4.25 eV for V₂AlC, a bare work function of 3.30 eV for LaMg and Mg–Al nearest across (its joined cell's furthest atom, of Mg, moved 0.32 Å)", "another pair of endings ties with the first, in this ranking or in the potential's alone, so its values could have come first"], "bonding": "shortest distance across 2.32 Å (La–V, the film's atom first); contacts within 1.17 times their covalent radii and 0.7 Å of both atoms' shortest: La–V 3.5 per nm² at 2.32 Å, Mg–V 10.4 per nm² at 2.97 Å", "structure": {"cell_A": [[5.759, 0.0, 0.0], [-2.88, 4.988, 0.0], [0.0, 0.0, 38.4]], "symbols": "Al V C V Al V C V Al V C V Al V C V Al V C V Al V C V Al V C V Al V C V Mg La Mg La Mg La Mg La Mg La Mg La", "substrate_atoms": 32, "positions_from_the_learned_potential_A": [[0.0, 1.67, 6.81], [1.44, 0.83, 9.02], [0.0, 0.0, 10.14], [0.0, 1.67, 11.27], [1.44, 0.83, 13.42], [0.0, 1.64, 15.59], [2.88, 4.98, 16.74], [1.44, 0.83, 17.85], [-1.44, 4.16, 6.81], [0.0, 3.33, 9.02], [-1.44, 2.5, 10.14], [-1.44, 4.16, 11.27], [0.0, 3.33, 13.42], [-1.45, 4.16, 15.59], [4.29, 2.48, 16.7], [0.0, 3.32, 17.69], [2.88, 1.67, 6.81], [4.32, 0.83, 9.02], [2.88, 0.0, 10.14], [2.88, 1.67, 11.27], [4.32, 0.83, 13.42], [2.88, 1.66, 15.57], [2.88, 0.03, 16.7], [4.32, 0.83, 17.86], [1.44, 4.16, 6.81], [2.88, 3.33, 9.02], [1.44, 2.5, 10.14], [1.44, 4.16, 11.27], [2.88, 3.33, 13.42], [1.46, 4.16, 15.58], [1.47, 2.48, 16.7], [2.88, 3.32, 17.85], [5.7, 0.01, 31.59], [2.82, 1.67, 30.66], [-0.06, 3.33, 29.82], [5.69, 0.0, 28.46], [2.81, 1.67, 27.34], [-0.07, 3.33, 26.26], [5.69, 0.01, 25.13], [2.8, 1.67, 23.8], [-0.09, 3.33, 23.15], [5.71, 0.01, 21.37], [2.86, 1.65, 20.27], [0.0, 3.31, 20.12]], "relaxed_positions_A": [[0.0, 1.67, 6.81], [1.44, 0.83, 9.02], [0.0, 0.0, 10.14], [0.0, 1.67, 11.27], [1.44, 0.83, 13.42], [-0.0, 1.65, 15.58], [2.88, 4.99, 16.76], [1.45, 0.84, 17.84], [-1.44, 4.16, 6.81], [0.0, 3.33, 9.02], [-1.44, 2.5, 10.14], [-1.44, 4.16, 11.27], [0.0, 3.33, 13.42], [-1.46, 4.16, 15.58], [4.3, 2.48, 16.69], [-0.0, 3.32, 17.71], [2.88, 1.67, 6.81], [4.32, 0.83, 9.02], [2.88, 0.0, 10.14], [2.88, 1.67, 11.27], [4.32, 0.83, 13.42], [2.88, 1.66, 15.56], [2.88, 0.03, 16.69], [4.3, 0.84, 17.84], [1.44, 4.16, 6.81], [2.88, 3.33, 9.02], [1.44, 2.5, 10.14], [1.44, 4.16, 11.27], [2.88, 3.33, 13.42], [1.45, 4.16, 15.58], [1.46, 2.48, 16.7], [2.88, 3.31, 17.84], [5.73, -0.0, 31.67], [2.85, 1.66, 30.74], [-0.03, 3.32, 29.9], [5.72, -0.01, 28.55], [2.84, 1.66, 27.43], [-0.04, 3.32, 26.35], [5.72, -0.0, 25.22], [2.84, 1.66, 23.91], [-0.03, 3.32, 23.2], [5.73, 0.0, 21.47], [2.88, 1.66, 20.31], [0.01, 3.32, 20.03]], "largest_force_eV_per_A": 0.03}, "run_times": ["structure search with the learned potential PET-MAD and D3 (44 atoms): 135 s on 16 vCPUs (AMD EPYC).", "r²SCAN+rVV10 relaxation of a slab in our DFT code, 7 runs (12 to 44 atoms): 24 to 223 s each on 16 vCPUs (AMD EPYC, Intel Xeon).", "r²SCAN+rVV10 single point of a slab in our DFT code, 7 runs (12 to 44 atoms): 9 to 56 s each on 16 vCPUs (AMD EPYC)."]}